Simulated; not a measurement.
{"formula": "CaFe4O6", "space_group": "Cmcm", "property": "a calculation that gave no result", "of": {"calculation": "the dielectric response"}, "method": {"name": "the dielectric response, for the crystal as relaxed in r²SCAN+U (U = 2.5 eV on Fe)", "program": "dft"}, "notes": ["Perturbation theory here doesn't take r²SCAN+U with spin. So this calculation moves atoms for the vibrations and the Born charges, and takes the electronic permittivity from HSE06, or failing that from PBEsol. It also repeats the whole in PBEsol, for comparison.", "The remaining notes are on the crystal's structure and ground state.", "In our tests on oxides, the gap in r²SCAN with a U missed measured ones by 0.5 eV on average, and was about as often too wide as too narrow.", "r²SCAN+U can choose the wrong magnetic order, or give one to a crystal that really has none."], "caution": "The crystal's structure or ground state is in some doubt; see the notes after the results.", "structure": {"cell": {"a": 3.057, "b": 10.132, "c": 15.07}, "sites": [["Ca", "4c", 0, 0.163, 0.25], ["Fe", "8f", 0, 0.0905, 0.633], ["Fe", "8f", 0, 0.3609, 0.5439], ["O", "4a", 0, 0, 0], ["O", "4c", 0, 0.8326, 0.25], ["O", "8f", 0, 0.2888, 0.085], ["O", "8f", 0, 0.4591, 0.657]], "relaxed_in": "r²SCAN+U (U = 2.5 eV on Fe)", "starting_structure": "a measured one from the Crystallography Open Database"}, "ground_state": {"method": "r²SCAN+U", "program": "dft", "energy_above_hull_meV_per_atom": 22, "magnetic_order": "antiferromagnetic"}, "notes_on_the_results": {"notes": ["It was stopped before it finished.", "The remaining notes are on the crystal's structure and ground state.", "The lowest calculated mixture of competing phases rests on the fitted energy of Fe, with which that metal's compounds are usually off by 0.1 eV for each of its atoms, and seldom by over 0.3. Alloys and other metal-rich compounds of Fe are left out in r²SCAN+U, and one of them might lower the mixture.", "In its magnetic order, a distortion shifts atoms by up to 0.02 Å, which is averaged out in the structure that is given."]}, "run_times": {"this_calculation": ["r²SCAN+U finite-difference Γ-point phonons with their ground state, unfinished (44 atoms, 60 k-points, spin-polarised): 5.3 h on 16 vCPUs (AMD EPYC)."]}}